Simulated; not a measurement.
{"formula": "Ca2Ir4ZnAs3", "space_group": "P-4m2", "property": "electric field gradients and quadrupole couplings", "method": {"name": "r²SCAN", "program": "dft", "known_error": "These runs use's own PAW data, which differ from the ground state's."}, "notes": ["The gradients are for atoms at rest. Vzz is the tensor's principal value of largest size. A coupling is the size of eQVzz/h, for the isotope's tabulated quadrupole moment Q (Stone, IAEA, INDC(NDS)-0833, 2021). A site's number counts its element's sites in the structure's order.", "Spin–orbit coupling is left out, which can move the gradients at and beside Ir. In our tests it moved some heavy elements' by next to nothing, and Bi's in Bi₂Se₃ by over half."], "caution": "Some of these results are doubtful; see the notes after them.", "structure": {"cell": {"a": 4.156, "c": 10.247}, "sites": [["Ca", "2g", 0, 0.5, 0.2547], ["Ir", "1a", 0, 0, 0], ["Ir", "1b", 0.5, 0.5, 0], ["Ir", "2g", 0, 0.5, 0.6331], ["Zn", "1c", 0.5, 0.5, 0.5], ["As", "1d", 0, 0, 0.5], ["As", "2g", 0, 0.5, 0.8637]], "relaxed_in": "r²SCAN", "starting_structure": "a calculated one from the Alexandria database"}, "values": {"sites": {"Ca": {"Vzz_1e21_V_per_m2": 1.03, "asymmetry": 0.25, "isotope": "43Ca", "quadrupole_coupling_size_MHz": 1.02, "highest_NQR_line_MHz": 0.216}, "Ir1": {"Vzz_1e21_V_per_m2": -0.54, "asymmetry": 0.0, "Vzz_axis": "along c", "isotope": "191Ir", "quadrupole_coupling_size_MHz": 10.6, "highest_NQR_line_MHz": 5.29}, "Ir2": {"Vzz_1e21_V_per_m2": 1.82, "asymmetry": 0.0, "Vzz_axis": "along c", "isotope": "191Ir", "quadrupole_coupling_size_MHz": 35.8, "highest_NQR_line_MHz": 17.9}, "Ir3": {"Vzz_1e21_V_per_m2": 24.4, "asymmetry": 0.37, "Vzz_axis": "at right angles to c", "isotope": "191Ir", "quadrupole_coupling_size_MHz": 481, "highest_NQR_line_MHz": 246}, "Zn": {"Vzz_1e21_V_per_m2": -0.03}, "As1": {"Vzz_1e21_V_per_m2": -1.46, "asymmetry": 0.0, "isotope": "75As", "quadrupole_coupling_size_MHz": 10.9, "highest_NQR_line_MHz": 5.47}, "As2": {"Vzz_1e21_V_per_m2": -7.31, "asymmetry": 0.27, "isotope": "75As", "quadrupole_coupling_size_MHz": 55.0, "highest_NQR_line_MHz": 27.8}}}, "ground_state": {"method": "r²SCAN", "program": "dft", "energy_above_hull_meV_per_atom": 33, "magnetic_order": "none"}, "notes_on_the_results": {"notes": ["At Ir1, a coarser mesh of k-points changes the gradient by 18%.", "At Ir2, a coarser mesh of k-points changes the gradient by 9%.", "By Löwdin's projections in the DFT code, Ir1's d orbitals hold 8.14 electrons, and dxy + dx²−y² − (dxz + dyz)/2 − dz² is −0.24, with z along the axis of Vzz; Ir2's d orbitals hold 8.13 electrons, and dxy + dx²−y² − (dxz + dyz)/2 − dz² is −0.15, with z along the axis of Vzz; Ir3's d orbitals hold 8.33 electrons, and dxy + dx²−y² − (dxz + dyz)/2 − dz² is −0.15, with z along the axis of Vzz. These counts move charge from anions to cations, so they compare only between sites with like neighbours, and to about 0.03 electron. A positive imbalance makes Vzz more positive, but uneven p orbitals, which aren't counted, often outweigh it.", "The gradient at Ir1, Ir2 and Ir3 is less sure than the known error says.", "At Ca, Zn, As1 and As2, a coarser mesh of k-points may change the gradient by up to a quarter, or by 0.04 × 10²¹ V/m² where it is small.", "At Zn the asymmetry comes out as 0.00, and 67Zn's coupling and highest NQR line as 0.075 and 0.022 MHz. Only Vzz is given as a value, and it shows only that the gradient is near zero, since in a metal so small a one may be mostly the k-mesh's noise."]}, "run_times": {"this_property": ["r²SCAN single point with electric field gradients (10 atoms, 2,250 k-points): 4.6 min on 4 vCPUs (Intel Xeon).", "r²SCAN single point with electric field gradients on a coarser k-mesh as a check (10 atoms, 1,024 k-points): 55 s on 4 vCPUs (Intel Xeon).", "r²SCAN single point (10 atoms, 486 k-points): 39 s on 4 vCPUs (AMD EPYC).", "Together these used 25 vCPU-minutes."]}}